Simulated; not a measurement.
{"formula": "CsMo2O3(PO4)2", "space_group": "P2_1/c", "property": "electric field gradients and quadrupole couplings", "method": {"name": "r²SCAN+U (U = 2.7 eV on Mo)", "program": "dft", "known_error": "In our tests on 74 crystals, none a known magnet or with a U, 83 quadrupole couplings lay typically 10% from the measured ones, but small ones can be far off, and in four salts with nearly degenerate d orbitals Fe's Mössbauer splittings were mostly 1.6 to 3 times too large."}, "notes": ["The gradients are for atoms at rest. Vzz is the tensor's principal value of largest size. A coupling is the size of eQVzz/h, for the isotope's tabulated quadrupole moment Q (Stone, IAEA, INDC(NDS)-0833, 2021). A site's number counts its element's sites in the structure's order.", "The gradients are those of the magnetic state, whose order, uneven filling of the orbitals or slight distortion can give a site a gradient or an asymmetry that the structure's symmetry forbids. Where it makes a site's atoms differ, the largest is given. An NQR line leaves out the hyperfine field of that order, which would split it.", "The remaining notes are on the crystal's structure and ground state.", "The gap in r²SCAN+U may be too narrow, but a U on Mo or W can also open a gap in a crystal that is really a metal.", "r²SCAN+U can choose the wrong magnetic order, or give one to a crystal that really has none.", "A U can give moments to a compound with one d electron that really has none, as it does the metal SrVO₃, and VO₂, whose ions really pair."], "caution": "Some of these results are doubtful; see the notes after them.", "values": {"sites": {"Cs": {"Vzz_1e21_V_per_m2": 2.96, "asymmetry": 0.68, "isotope": "133Cs", "quadrupole_coupling_size_MHz": 0.246, "highest_NQR_line_MHz": 0.05}, "Mo1": {"Vzz_1e21_V_per_m2": -9.72, "asymmetry": 0.31, "isotope": "95Mo", "quadrupole_coupling_size_MHz": 5.17, "highest_NQR_line_MHz": 1.52}, "Mo2": {"Vzz_1e21_V_per_m2": 1.51, "asymmetry": 0.53, "isotope": "95Mo", "quadrupole_coupling_size_MHz": 0.803, "highest_NQR_line_MHz": 0.23}, "P1": {"Vzz_1e21_V_per_m2": -1.93, "asymmetry": 0.7}, "P2": {"Vzz_1e21_V_per_m2": 1.9, "asymmetry": 0.36}, "O1": {"Vzz_1e21_V_per_m2": 4.12, "asymmetry": 0.95, "Vzz_axis": "at 85° to its shortest bond (to Mo)", "isotope": "17O", "quadrupole_coupling_size_MHz": 2.55, "highest_NQR_line_MHz": 0.681}, "O2": {"Vzz_1e21_V_per_m2": -4.27, "asymmetry": 0.84, "Vzz_axis": "at 90° to its shortest bond (to Mo)", "isotope": "17O", "quadrupole_coupling_size_MHz": 2.64, "highest_NQR_line_MHz": 0.717}, "O3": {"Vzz_1e21_V_per_m2": 10.4, "asymmetry": 0.18, "Vzz_axis": "towards a neighbouring P", "isotope": "17O", "quadrupole_coupling_size_MHz": 6.41, "highest_NQR_line_MHz": 1.91}, "O4": {"Vzz_1e21_V_per_m2": 10.4, "asymmetry": 0.23, "Vzz_axis": "towards a neighbouring P", "isotope": "17O", "quadrupole_coupling_size_MHz": 6.44, "highest_NQR_line_MHz": 1.91}, "O5": {"Vzz_1e21_V_per_m2": -4.59, "asymmetry": 0.1, "Vzz_axis": "towards a neighbouring Mo", "isotope": "17O", "quadrupole_coupling_size_MHz": 2.84, "highest_NQR_line_MHz": 0.851}, "O6": {"Vzz_1e21_V_per_m2": 10.5, "asymmetry": 0.2, "Vzz_axis": "towards a neighbouring P", "isotope": "17O", "quadrupole_coupling_size_MHz": 6.51, "highest_NQR_line_MHz": 1.94}, "O7": {"Vzz_1e21_V_per_m2": 11.4, "asymmetry": 0.0, "Vzz_axis": "towards a neighbouring P", "isotope": "17O", "quadrupole_coupling_size_MHz": 7.06, "highest_NQR_line_MHz": 2.12}, "O8": {"Vzz_1e21_V_per_m2": 10.5, "asymmetry": 0.25, "Vzz_axis": "towards a neighbouring P", "isotope": "17O", "quadrupole_coupling_size_MHz": 6.49, "highest_NQR_line_MHz": 1.92}, "O9": {"Vzz_1e21_V_per_m2": 10.8, "asymmetry": 0.19, "Vzz_axis": "towards a neighbouring P", "isotope": "17O", "quadrupole_coupling_size_MHz": 6.7, "highest_NQR_line_MHz": 1.99}, "O10": {"Vzz_1e21_V_per_m2": 9.54, "asymmetry": 0.04, "Vzz_axis": "towards a neighbouring P", "isotope": "17O", "quadrupole_coupling_size_MHz": 5.9, "highest_NQR_line_MHz": 1.77}, "O11": {"Vzz_1e21_V_per_m2": 10.0, "asymmetry": 0.26, "Vzz_axis": "at 13° to its shortest bond (to P)", "isotope": "17O", "quadrupole_coupling_size_MHz": 6.22, "highest_NQR_line_MHz": 1.84}}}, "structure": {"cell": {"a": 10.187, "b": 8.762, "c": 11.586, "beta": 104.15}, "sites": [["Cs", "4e", 0.0933, 0.232, 0.0726], ["Mo", "4e", 0.1977, 0.728, 0.2249], ["Mo", "4e", 0.382, 0.2424, 0.8867], ["P", "4e", 0.2954, 0.5844, 0.9888], ["P", "4e", 0.4781, 0.0788, 0.1655], ["O", "4e", 0.0504, 0.6381, 0.2258], ["O", "4e", 0.1594, 0.6138, 0.6381], ["O", "4e", 0.2086, 0.6718, 0.8797], ["O", "4e", 0.2174, 0.5972, 0.0874], ["O", "4e", 0.2346, 0.1566, 0.8214], ["O", "4e", 0.2948, 0.0855, 0.4602], ["O", "4e", 0.384, 0.6606, 0.2991], ["O", "4e", 0.3891, 0.1199, 0.25], ["O", "4e", 0.403, 0.124, 0.0401], ["O", "4e", 0.4347, 0.6525, 0.026], ["O", "4e", 0.4997, 0.5941, 0.6745]], "relaxed_in": "r²SCAN+U (U = 2.7 eV on Mo)", "starting_structure": "a measured one from the Crystallography Open Database"}, "ground_state": {"method": "r²SCAN+U", "program": "dft", "energy_above_hull_meV_per_atom": 0, "magnetic_order": "antiferromagnetic"}, "notes_on_the_results": {"notes": ["By Löwdin's projections, O6's p orbital along the axis of Vzz holds 1.53 electrons, and the two across it 1.78 each on average; O7's p orbital along the axis of Vzz holds 1.53 electrons, and the two across it 1.79 each on average; O9's p orbital along the axis of Vzz holds 1.53 electrons, and the two across it 1.78 each on average. These counts move charge from anions to cations, so they compare only between sites with like neighbours, and to about 0.03 electron. In our tests such counts followed large changes of a gradient, but not always those of about 10%.", "Where the asymmetry is near 1, Vzz's sign and axis say little.", "The remaining notes are on the crystal's structure and ground state.", "The electrons with a U may settle in several states, and this is the lowest that a search found in this cell."]}, "run_times": {"this_property": ["r²SCAN+U single point with electric field gradients (64 atoms, 48 k-points, spin-polarised): 5.9 min on 16 vCPUs (AMD EPYC).", "r²SCAN+U single point (64 atoms, 48 k-points, spin-polarised): 6.5 min on 16 vCPUs (AMD EPYC).", "Together these used 3.3 vCPU-hours."]}}